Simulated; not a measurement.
{"formula": "MgIn4S7", "space_group": "P-3m1", "property": "refractive index and optical absorption", "method": {"name": "r²SCAN+rVV10 by independent particles, moved to HSE06's gap, without excitons, local fields, phonons or spin–orbit coupling", "program": "dft", "known_error": "In our tests on 54 crystals with direct gaps over 1.2 eV, it missed the refractive index measured below the gap by 3% on average, while Abbe numbers were about a quarter too high, and absorption near the edge was often only half the measured."}, "notes": ["Local fields would lower the index and the absorption most for light polarised perpendicular to its layers. In our tests on four layered semiconductors, that index less the one within the layers was 0.2 to 0.6 too high, so a large birefringence may be half the real one, and a small one many times too small or of the wrong sign.", "The onsets share the error of HSE06's gap. In our tests on 150 semiconductors to which it gave 1 to 4 eV, HSE06 missed the measured gap by 0.3 eV on average, and was up to about 1 eV too narrow in ionic ones.", "The remaining notes are on the crystal's structure and ground state.", "The gap in r²SCAN+rVV10 is typically 20 to 30% too narrow, by our tests."], "caution": "Some of these results are doubtful; see the notes after them.", "values": {"refractive_index_at_long_wavelengths": 2.61, "electronic_permittivity": 6.84, "refractive_index_at_589_nm": 2.92, "refractive_index_at_589_nm_by_polarisation": {"across c": 2.86, "along c": 3.04}, "birefringence_at_long_wavelengths": 0.011, "birefringence_at_589_nm": 0.18, "abbe_number": null, "onset_of_direct_absorption_at_1_per_μm_eV": 2.12, "onset_above_band_gap_eV": 0.44, "onset_of_direct_absorption_at_10_per_μm_eV": 3.27, "direct_absorption_at_589_nm_per_μm": 0.68, "efficiency_of_an_ideal_solar_cell_0.5_μm_thick_by_direct_absorption_percent": 14.8}, "structure": {"cell": {"a": 3.783, "c": 20.984}, "sites": [["Mg", "1a", 0, 0, 0], ["In", "2d", "1/3", "2/3", 0.1555], ["In", "2d", "1/3", "2/3", 0.4152], ["S", "1b", 0, 0, 0.5], ["S", "2c", 0, 0, 0.214], ["S", "2d", "1/3", "2/3", 0.6435], ["S", "2d", "1/3", "2/3", 0.9305]], "relaxed_in": "r²SCAN+rVV10", "starting_structure": "a calculated one from the Alexandria database"}, "ground_state": {"method": "r²SCAN+rVV10", "program": "dft", "energy_above_hull_meV_per_atom": 48, "magnetic_order": "none"}, "notes_on_the_results": {"notes": ["Every transition is moved up by 0.46 eV, which makes the least direct gap 2.09 eV, as in HSE06. The band gap in HSE06 is 1.68 eV, and without phonons nothing is absorbed between the two.", "The transition across r²SCAN+rVV10's least direct gap, at M, is weak: its Kane energy 2|p|²/m is 0.23 eV, as a mean over polarisations (0.35 across c and 0.00 along c). The first transition at that point whose mean Kane energy is 1 eV or more lies 1.72 eV higher.", "The polarisations' onsets lie close together: their spread, from where one reaches 1 per μm to where all do, is 0.01 eV.", "Up to 9 eV, the mean ε₂, smoothed by 0.1 eV, has peaks of 9.7 at 5.1 eV, 11 at 6.0 eV and 9.6 at 6.7 eV.", "Light of 589 nm lies above the direct gap, so the index there is the real part of a complex one, which we haven't tested and which can change fast with the wavelength. The mean index rises by 0.1210 from 656 to 486 nm, for an Abbe number of 15.9, which doesn't count, since the crystal absorbs at or near those wavelengths.", "Sunlight (AM1.5G) offers 23.0 mA/cm² above the band gap of 1.68 eV, of which a film 500 nm thick on a mirror, with no reflection at its front, absorbs 11.8 by direct transitions. With only the radiative loss of a perfect absorber with that gap, a film's efficiency would be 14.8%. With so indirect a gap a real film also absorbs with a phonon's help, as silicon does, and could be far more efficient."]}, "run_times": {"this_property": ["HSE06 single point with band energies (12 atoms, 98 k-points, bands at 3 k-points): 36 s on 16 vCPUs (AMD EPYC).", "r²SCAN+rVV10 single point with independent-particle optics, 2 runs (12 atoms, 144 k-points): 21 s (1 k-point for the optics, 21 empty bands) and 2.4 min (50 empty bands, k·p interpolation between the k-points) on 4 vCPUs (AMD EPYC).", "Together these used 21 vCPU-minutes."]}}